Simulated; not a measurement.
{"formula": "Am3O3S", "space_group": "R-3", "property": "plasma frequency and Fermi velocity", "method": {"name": "r²SCAN", "program": "The DFT code and BoltzTraP2 26.3.1", "known_error": "In our tests on 28 metals, its plasma frequencies missed the measured ones by 13% in the median and were mostly too high, most of all in the magnets Fe and FeSn, at 1.7 and 2.6 times the measured."}, "notes": ["BoltzTraP2 interpolated the bands from 432 irreducible k-points. The sums over the Fermi surface are at 300 K, without spin–orbit coupling. The plasma frequency is Drude's, unscreened. All electrons are taken to have one mean free path λ, which isn't calculated. Correlations that make electrons heavier are left out.", "In reality an actinide's 5f bands are much changed by spin–orbit coupling and by correlation, which are left out, so these figures are only a rough guide wherever those bands reach the Fermi level.", "These are the figures of the magnetic order that is given, and can change much with that order.", "The remaining notes are on the crystal's structure and ground state.", "Nearly all the compounds of Am from which the hull is built are copies of like elements' compounds, so a missing competing phase is likelier than usual.", "A partly filled 5f shell has several states in r²SCAN, and a calculation can end in one that is up to 0.1 eV per atom above the lowest, with another gap and another ranking of the magnetic orders. In our tests, r²SCAN's volumes for metals with moments on americium ran from 4 to 15% too large. In our tests against measurement, r²SCAN bound trivalent americium too weakly, by about 0.8 eV for each Am atom, and tetravalent by 0.4. So it can make americium divalent where it really isn't.", "The ground state's moments on americium are the spins alone, without the orbital moments that spin–orbit coupling brings. In trivalent americium, the usual kind, the orbital moment cancels the spin, so americium may really have no moment.", "DFT can miss strong correlation in the 5f bands of americium, so the real states at the Fermi level may be quite different.", "Without a U, r²SCAN can turn an insulating oxide or halide with moments into a metal.", "r²SCAN can give a metal moments that are too large, or that the real one lacks, and can choose the wrong order."], "caution": "The crystal's structure or ground state is in some doubt; see the notes after the results.", "structure": {"cell": {"a": 6.793, "c": 20.465}, "sites": [["Am", "18f", 0.0113, 0.3312, 0.2381], ["O", "18f", 0.0042, 0.3255, 0.1231], ["S", "6c", 0, 0, 0.3332]], "relaxed_in": "r²SCAN", "starting_structure": "a guess, made by putting other elements into another crystal's structure, with its cell estimated from like compounds, by learned potentials and a fit to DFT's volumes"}, "values": {"plasma_frequency_eV": 0.55, "rms_fermi_velocity_1e5_m_per_s": 0.53, "resistivity_times_mean_free_path_1e-16_ohm_m2": 92.8, "lowest_plasma_frequency_eV": 0.45, "highest_plasma_frequency_eV": 0.6, "resistivity_times_mean_free_path_along_best_axis_1e-16_ohm_m2": 80.8, "resistivity_times_mean_free_path_along_worst_axis_1e-16_ohm_m2": 132, "spin_polarisation_of_current_percent": 100}, "ground_state": {"method": "r²SCAN", "program": "dft", "energy_above_hull_meV_per_atom": 39, "magnetic_order": "ferromagnetic"}, "notes_on_the_results": {"notes": ["The plasma frequency is 0.60 eV in the ab plane and 0.45 along c, with a root mean square of 0.55.", "The resistivity times λ is 80.8 × 10⁻¹⁶ Ω m² in the ab plane and 132 along c, with a harmonic mean of 92.8.", "The mean plasma frequency is 0.55 eV for the majority spin and 0.00 eV for the minority spin, which add in squares. In these sums the two spins have 0.82 and 0.00 states per eV and atom. With one relaxation time, the current's spin polarisation is 100%, in favour of the majority spin.", "The remaining notes are on the crystal's structure and ground state.", "Spin–orbit coupling takes the ground state's density of states at the Fermi level from 0.85 to 1.19 per eV per atom. So large a change may come from a sharp peak, and is then unreliable."]}, "run_times": {"this_property": ["r²SCAN single point with band energies, 6 runs (14 atoms, 8×8×8 k-mesh, spin-polarised): from 1.7 min (bands at 56 k-points) to 4.5 min (bands at 320 k-points) on 16 vCPUs (Intel Xeon), summing to 20 min.", "BoltzTraP2, band interpolation and Boltzmann transport, 3 runs (14 atoms, 17 bands): from 5 s (56 irreducible k-points) to 6 s (432 irreducible k-points) on 4 vCPUs (AMD EPYC), summing to 17 s.", "Together these used 5.4 vCPU-hours."]}}